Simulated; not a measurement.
{"subject": "GaAs with Y on 1.56% of the Ga sites (3.4×10²⁰ cm⁻³)", "series": ["Dopants on 1.56% of the Ga sites of GaAs (3.4×10²⁰ cm⁻³)", "Y on Ga in GaAs"], "host": {"name": "GaAs", "space_group": "F-43m", "conventional_vectors_ang": {"a": [5.668, 0.0, 0.0], "b": [0.0, 5.668, 0.0], "c": [0.0, 0.0, 5.668]}, "about": "Its lattice was relaxed beforehand in our DFT code, with r²SCAN.", "conduction_edge_at": "Γ", "valence_edge_at": "Γ"}, "cell": {"about": "One neutral dopant in a periodic cell with the undoped lattice, so the dopants form an ordered array, all of them substitutional, with no pairs, clusters or compensating defects. It doesn't show whether so much can be dissolved, or how much of it would be active in a real sample. In particular, one neutral dopant can't form a negative DX centre by taking another's electron.", "formula": "Ga63As64Y", "nearest_dopants_apart_ang": 16.0, "vectors_ang": [[0.0, 11.336, 11.336], [11.336, 0.0, 11.336], [11.336, 11.336, 0.0]]}, "structure": {"method": "r²SCAN in VASP 6.6.1 (our patched build), on a k-mesh of 3×3×3, through Γ, with our own optimiser. PBEsol first relaxed 6 starts with no symmetry in a cell of 64 atoms: the dopant on its site, with its neighbours moved out or in, with a bond broken in either of two ways, and shaken. r²SCAN then relaxed the lowest few there, each with the symmetry that it nearly had, and the best once more with no symmetry and a bond stretched. The lowest, and up to three others that might be lower at this concentration, were then relaxed in this cell. A form with less symmetry is taken only if it's lower by about 0.03 eV. In r²SCAN, a dopant whose valence differs from the replaced atom's began with a moment, and unless one is given lost it, or was lower without it. A hybrid's own relaxation, which wasn't run, might trap a carrier that this leaves free.", "site": "Ga site, beside 4 As", "point_group": "-43m", "keeps_the_site's_symmetry": true, "dopant's_move_ang": 0.0, "bonds_ang": ["As 2.704", "As 2.704", "As 2.704", "As 2.704"], "the_replaced_atom's_bonds_ang": ["As 2.454", "As 2.454", "As 2.454", "As 2.454"], "atoms_near_the_dopant_ang": ["Y 0.000 0.000 0.000", "As 1.561 -1.561 -1.561", "As -1.561 -1.561 1.561", "As 1.561 1.561 1.561", "As -1.561 1.561 -1.561", "Ga 2.878 2.878 0.006", "Ga -2.878 -2.878 0.006", "Ga 2.878 0.006 2.878", "Ga -0.006 -2.878 2.878", "Ga -2.878 0.006 -2.878", "Ga -0.006 2.878 -2.878", "Ga 0.006 2.878 2.878", "Ga -2.878 -0.006 2.878", "Ga -2.878 2.878 -0.006", "Ga 0.006 -2.878 -2.878", "Ga 2.878 -0.006 -2.878", "Ga 2.878 -2.878 -0.006"]}, "lattice_strain": {"method": "r²SCAN in VASP 6.6.1 (our patched build): the doped cell's stress, less the undoped cell's and corrected for the plane waves' cutoff and the forces left on its atoms, over the host's stiffness. This is the strain that would free the cell, to first order, averaged over the dopant's orientations. It includes the free carriers' own effect. The bands below are at the undoped lattice, and the gap's further change is the undoped host's under this strain, in r²SCAN.", "known_error": "Against measured lattices, for 17 dopants in Si, Ge, diamond, GaAs, GaSb and two oxides, the median error in the strain over the dopants' density was 0.25 Å³, or 9%, with every sign right, which passed our check. In those oxides, Nb's in SrTiO₃ was 1% too large, and Sn's in In₂O₃ 37% too small. It has no layered host.", "mean_linear_strain_percent": 0.25, "linear_strain_over_the_dopants'_density_ang3": 7.29, "gap's_further_change_eV": -0.06}, "bands": {"method": "Each method is a self-consistent run in VASP 6.6.1 (our patched build) on the structure above, with a Gaussian smearing of 0.08 eV and no spin–orbit coupling. Our own script unfolds its orbitals by projecting them on the host's Bloch states. A doped cell's band edge is where most of the weight of the host's edge state has gone, so the dopant's own states may lie in the gap beyond it. Where the dopant splits degenerate states, an edge or valley is the mean of those that fold onto one k-point of the cell. Changes are from the same cell with no dopant, and an edge's own shift is against the mean potential at the cores of the host's atoms beyond the dopant's neighbours. A share on an atom is that of the weight within all the atoms' spheres. Carriers count as free where over half of their orbital (or 35%, if that gives a whole number of them) lies on the host's few states nearest the edge, or nearly all on its nearest dozen, and the edge itself holds some. Two filled orbitals that share one such state evenly count as one. The plane waves reach 430 eV, with the PAW files As_GW, Ga_d_GW and Y_sv. The array folds host states near the conduction edge onto each other, and the dopant's self-consistent potential mixes them. The scattering potential is the root-mean-square matrix element between those that first become nearly level, about 0.43 eV from the edge and 0.96 Å⁻¹ apart, times the cell's volume. Where a second band is nearly level at the same wavevector, the mean includes the element with it too, which may be zero by symmetry. In the Born approximation the rate of scattering between them goes as its square. It isn't a mobility, and says nothing of scattering between other states. It's left out where the dopant mixes them strongly with further levels. Levels are from the doped cell's valence edge, and their ranges are over the k-points that were run. The dopant's own are the states with over a quarter of their weight on it, within the energies that were looked at.", "known_error": "For 11 isovalent dopants in tetrahedral hosts and In₂O₃, HSE06's change of gap, with the lattice free, always had the measured sign, and a median error of 0.02 eV, or 18% (15 to 34% in the meta-GGAs). It missed our check on the differences between one host's dopants. In our tests on F in ZnO and Al in Si, a cutoff of 620 eV with finer grids moved the meta-GGAs' change of gap, Fermi level and mass by at most 1%. For Al in 54 atoms of Si, a finer k-mesh moved HSE06's by 3%, 1% and under 1%. The array's shape matters. For 147 dopants in two shapes of cell, scaled to one concentration, r²SCAN's change of gap differed by a median of 0.012 eV (28% of it), and for one in ten by over 0.04 eV, or more than its own size. ", "r²SCAN, a meta-GGA": {"k_mesh": "3×3×3, through Γ", "spin": "It was run without spin.", "outcome": "It gives no free carriers.", "gap_change_eV": 0.046, "conduction_edge": {"shift_eV": 0.018, "weight_kept_percent": 95, "on_the_dopant_percent": 0.1}, "valence_edge": {"shift_eV": -0.028, "weight_kept_percent": 99, "on_the_dopant_percent": 1.6}, "gap_between_the_cell's_filled_and_empty_bands_at_the_k_points_run_eV": 0.972, "next_valleys": [{"band": "conduction", "at": "L", "from_the_edge_when_undoped_eV": 0.41, "change_eV": -0.004}], "conduction_band_at_the_level_that_one_electron_for_each_dopant_would_reach": {"slope_over_the_undoped_band's": 0.99, "at_each_pair_of_k_points": [0.98, 0.99, 0.98, 0.99], "with_only_the_seven_nearest_put_down_to_the_array": 0.98, "with_the_array's_own_slowing": 0.97, "weight_kept_percent": 95, "on_the_dopant_percent": 0.8, "mostly_in_its_shell": "d", "on_the_replaced_atom_when_undoped_percent": 0.9}, "scattering_potential_for_electrons_eV_ang3": 53.0, "dopant's_own_levels": [{"shell": "d", "lies": "in the conduction band", "mean_eV": 2.22, "range_eV": [2.09, 2.38], "filled_percent": 0, "on_the_dopant_percent": 33}], "energies_looked_at_eV": [-1.2, 3.2]}, "TASK, a meta-GGA made for band gaps": {"k_mesh": "3×3×3, through Γ", "spin": "It was run without spin.", "outcome": "It gives no free carriers.", "gap_change_eV": 0.04, "conduction_edge": {"shift_eV": 0.012, "weight_kept_percent": 95, "on_the_dopant_percent": 0.0}, "valence_edge": {"shift_eV": -0.028, "weight_kept_percent": 99, "on_the_dopant_percent": 1.4}, "gap_between_the_cell's_filled_and_empty_bands_at_the_k_points_run_eV": 1.581, "next_valleys": [{"band": "conduction", "at": "L", "from_the_edge_when_undoped_eV": 0.338, "change_eV": -0.002}], "conduction_band_at_the_level_that_one_electron_for_each_dopant_would_reach": {"slope_over_the_undoped_band's": 0.99, "at_each_pair_of_k_points": [0.99, 0.99, 0.99, 0.99], "with_only_the_seven_nearest_put_down_to_the_array": 0.99, "with_the_array's_own_slowing": 0.98, "weight_kept_percent": 95, "on_the_dopant_percent": 0.6, "mostly_in_its_shell": "d", "on_the_replaced_atom_when_undoped_percent": 1.0}, "scattering_potential_for_electrons_eV_ang3": 62.0, "dopant's_own_levels": [{"shell": "d", "lies": "in the conduction band", "mean_eV": 2.79, "range_eV": [2.73, 2.86], "filled_percent": 0, "on_the_dopant_percent": 31}], "energies_looked_at_eV": [-1.2, 3.7]}, "LAK, a meta-GGA made for gaps and bonding": {"k_mesh": "3×3×3, through Γ", "spin": "It was run without spin.", "outcome": "It gives no free carriers.", "gap_change_eV": 0.038, "conduction_edge": {"shift_eV": 0.011, "weight_kept_percent": 95, "on_the_dopant_percent": 0.1}, "valence_edge": {"shift_eV": -0.027, "weight_kept_percent": 99, "on_the_dopant_percent": 1.6}, "gap_between_the_cell's_filled_and_empty_bands_at_the_k_points_run_eV": 1.454, "next_valleys": [{"band": "conduction", "at": "L", "from_the_edge_when_undoped_eV": 0.271, "change_eV": 0.0}], "conduction_band_at_the_level_that_one_electron_for_each_dopant_would_reach": {"slope_over_the_undoped_band's": 0.98, "at_each_pair_of_k_points": [0.98, 0.98, 0.98, 0.98], "with_only_the_seven_nearest_put_down_to_the_array": 0.98, "with_the_array's_own_slowing": 0.95, "weight_kept_percent": 94, "on_the_dopant_percent": 1.3, "mostly_in_its_shell": "d", "on_the_replaced_atom_when_undoped_percent": 0.9}, "scattering_potential_for_electrons_eV_ang3": 49.0, "dopant's_own_levels": [{"shell": "d", "lies": "in the conduction band", "mean_eV": 2.39, "range_eV": [2.06, 2.62], "filled_percent": 0, "on_the_dopant_percent": 35}], "energies_looked_at_eV": [-1.2, 3.4]}, "no_result": {"HSE06": "It wasn't run in this cell."}, "agreement": "The methods agree on the number of free carriers. At the undoped lattice the gap widens in r²SCAN, TASK and LAK."}, "run_times": ["PBEsol relaxation of a doped cell in VASP, 6 runs (64 atoms): 262 to 502 s each on 8 vCPUs (AMD EPYC, Intel Xeon).", "r²SCAN relaxation of a doped cell in VASP, 4 runs (64 to 128 atoms): 591 to 9,666 s each on 32 vCPUs (AMD EPYC, Intel Xeon).", "r²SCAN bands of the doped cell in VASP (128 atoms): 6,477 s on 32 vCPUs (Intel Xeon).", "r²SCAN bands of the undoped cell in VASP (128 atoms): 3,334 s on 32 vCPUs (Intel Xeon).", "TASK bands of the doped cell in VASP (128 atoms): 4,069 s on 32 vCPUs (AMD EPYC).", "TASK bands of the undoped cell in VASP (128 atoms): 2,604 s on 32 vCPUs (AMD EPYC).", "LAK bands of the doped cell in VASP (128 atoms): 4,294 s on 32 vCPUs (AMD EPYC).", "LAK bands of the undoped cell in VASP (128 atoms): 3,151 s on 32 vCPUs (AMD EPYC).", "r²SCAN stress of the doped cell in VASP (128 atoms): 4,587 s on 32 vCPUs (AMD EPYC).", "r²SCAN stress of the undoped cell in VASP (128 atoms): 3,345 s on 32 vCPUs (AMD EPYC)."]}